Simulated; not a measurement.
{"formula": "Sb2Se3", "space_group": "R-3m", "property": "vacancy", "of": {"defect": "Sb vacancy", "charge": 0}, "method": {"name": "r²SCAN+rVV10 supercell, relaxed in a fixed cell", "program": "dft", "known_error": "In 25 pure metals the vacancy's energy was 0.3 eV from the measured one on average and up to 1.1 eV off, and five vacancies other than O's in compounds with a gap were 0.2 to 1.1 eV too low; no alloy or metallic compound was checked, and of magnetic compounds only two oxides, whose O vacancies were 0.3 and 0.9 eV too high."}, "notes": ["Only the neutral defect was calculated, though in a crystal with a gap a charged one may cost less.", "The values leave out spin–orbit coupling.", "The remaining notes are on the crystal's structure and ground state.", "With spin–orbit coupling a gap in r²SCAN+rVV10 is usually too narrow, so it needn't be nearer the real one than the gap without."], "caution": "The crystal's structure or ground state is in some doubt; see the notes after the results.", "structure": {"cell": {"a": 4.03, "c": 28.992}, "sites": [["Sb", "6c", 0, 0, 0.3981], ["Se", "3a", 0, 0, 0], ["Se", "6c", 0, 0, 0.2153]], "relaxed_in": "r²SCAN+rVV10", "starting_structure": "a calculated one from the Open Quantum Materials Database"}, "values": {"formation_energy_with_its_atom_put_in_its_element_eV": null, "element_as": null, "change_of_net_moment_muB": null}, "ground_state": {"method": "r²SCAN+rVV10", "program": "dft", "energy_above_hull_meV_per_atom": 17, "magnetic_order": "none"}, "notes_on_the_results": {"notes": ["Its energy isn't settled. The electrons or holes that it frees crowd the bands of so small a supercell, which can make its energy far too high. In a supercell of 60 atoms that repeats every 12.1 Å, the calculation gave 0.66 eV for the vacancy, against rhombohedral Sb (space group R-3m). That is after 0.95 eV was taken off, by an estimate, for electrons or holes that crowd the bands. A lone vacancy's energy in this crystal may be very different, so nothing here counts as a value. A learned potential (PET-OMat) gave DFT its first guess. Three further starting structures for DFT had a new bond between two of the vacancy's anions. Those gave no clearly lower form.", "The remaining notes are on the crystal's structure and ground state.", "The crystal lies 17 meV per atom above another structure of this formula, a measured one (COD 1537807) in space group Pnma, whose strongest bonds, judged by their lengths, form chains.", "In r²SCAN+rVV10, a gap as narrow as this crystal's is often half the real one, or less."]}, "run_times": {"this_property": ["The learned potential PET-OMat, relaxations of a supercell with a vacancy (59 atoms, 1 defect position): 41 s on 16 vCPUs (AMD EPYC).", "r²SCAN+rVV10 relaxation in a fixed cell, 5 runs (8 k-points): from 73 s (60 atoms, 6 steps) to 2.2 min (59 atoms, 10 steps) on 16 vCPUs (AMD EPYC), summing to 9.0 min.", "r²SCAN+rVV10 single point, 10 runs (59 atoms): from 57 s (8 k-points) to 1.8 min (8 k-points, spin-polarised) on 16 vCPUs, summing to 14 min.", "r²SCAN+rVV10 single point, 2 runs (5 atoms): 8 s (96 k-points) and 18 s (324 k-points) on 4 vCPUs (AMD EPYC).", "Together these used 6.4 vCPU-hours.", "Its runs, timed or not, include those on the perfect crystal, but not any shared ones behind its element's energy."]}}